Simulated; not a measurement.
{"formula": "KZrS2F", "space_group": "P2_1/m", "property": "relaxed structure and formation energy", "method": {"name": "r²SCAN", "program": "dft", "known_error": "On compounds other than oxides and halides in our tests, it missed measured formation enthalpies by 0.06 eV per atom and volumes by 1.6% on average. Its competing phases and elements may have used any of our builds. Put on one zero, their energies agreed within 0.13 meV per atom in nine of ten, but about one magnetic run in fifty ended in another state."}, "notes": ["A learned potential took the relaxation's first steps, and DFT finished it. No distortion of lower symmetry was looked for, except any that an order of spins or orbitals brings, so the crystal may be unstable against one.", "The hull is built from a list of measured and predicted phases of these elements, in the same method. Most of those were relaxed by a learned potential and then loosely by DFT, which in a few left the potential's cell as it was.", "In our tests the cohesive energies of 22 transition metals missed by 0.4 eV per atom on average, and a compound carries its elements' errors in proportion.", "A label such as S1 counts that element's sites, in the structure's order.", "Our list of phases has no other structure of this formula, so none was compared.", "The gap in r²SCAN is typically 20 to 30% too narrow, by our tests."], "structure": {"cell": {"a": 7.579, "b": 3.743, "c": 8.626, "beta": 108.04}, "sites": [["K", "2e", 0.202, 0.25, 0.3009], ["Zr", "2e", 0.3254, 0.25, 0.8207], ["S", "2e", 0.6575, 0.25, 0.369], ["S", "2e", 0.6829, 0.25, 0.9664], ["F", "2e", 0.0479, 0.25, 0.758]], "relaxed_in": "r²SCAN", "before_relaxation": {"source": "a calculated one from the Alexandria database", "space_group": "P2_1/m", "cell": {"a": 7.735, "b": 3.747, "c": 8.714, "beta": 107.87}, "sites": [["K", "2e", 0.2017, 0.25, 0.3024], ["Zr", "2e", 0.3281, 0.25, 0.8228], ["S", "2e", 0.6533, 0.25, 0.3659], ["S", "2e", 0.679, 0.25, 0.9646], ["F", "2e", 0.0505, 0.25, 0.7597]]}}, "values": {"formation_energy_eV_per_atom": -2.387, "energy_above_hull_meV_per_atom": 0, "cohesive_energy_eV_per_atom": 5.05, "band_gap_eV": 2.04, "gap_is_direct": false, "least_direct_gap_eV": 2.05, "density_g_per_cm3": 3.05, "volume_Å3_per_atom": 23.26, "magnetic_order": "none", "dimensions_of_bonding": 3, "is_polar": false, "nearest_neighbours_Å": {"Zr–F": 2.0, "Zr–S": 2.52, "K–F": 2.6}, "neighbours": {"K": "2 F at 2.60 Å (92° apart) and 5 S (2 at 3.29, 2 at 3.30 and 1 at 3.32 Å)", "Zr": "1 F at 2.00 Å and 5 S (2 at 2.52, 1 at 2.61 and 2 at 2.64 Å) [ZrFS₅ octahedron, angles 85 to 96°]", "S1": "2 Zr at 2.52 Å (96° apart) and 3 K (2 at 3.30 and 1 at 3.32 Å)", "S2": "3 Zr (1 at 2.61 and 2 at 2.64 Å) and 2 K at 3.29 Å", "F": "1 Zr at 2.00 Å and 2 K at 2.60 Å"}, "shortest_distances_of_other_pairs_Å": {"K–K": 3.74, "Zr–Zr": 3.74}, "lowest_mixture_of_other_formulas": [{"formula": "K2ZrS2F2", "space_group": "C2/m", "share_of_atoms": 0.7, "formation_energy_eV_per_atom": -2.617, "structure_is_from": "our own calculations"}, {"formula": "ZrS2", "space_group": "P-3m1", "share_of_atoms": 0.3, "formation_energy_eV_per_atom": -1.793, "structure_is_from": "the Materials Project"}], "energy_above_that_mixture_meV_per_atom": -17}, "notes_on_the_results": {"notes": ["Through its 5 S and 1 F, Zr shares edges with 4 Zr. That count leaves out K.", "The formation energy is relative to bcc K, ω-Zr (lower in r²SCAN than its usual form), orthorhombic S₈ and F₂ molecules.", "The relaxed crystal is itself among the listed phases, one from Alexandria.", "No moments survive from a start with parallel spins.", "The band gap is indirect, from Γ to the zone-boundary point k = (0.5, 0, 0). The least direct gap lies at the zone-boundary point k = (0.5, 0, 0). Here k is in the reciprocal axes of the conventional cell."]}, "run_times": {"relaxation_and_ground_state": ["The learned potential PET-MAD, first guess at the structure, which DFT may not use (10 atoms): 10 s on 4 vCPUs (AMD EPYC).", "r²SCAN single point, 2 runs (10 atoms): 10 s (36 k-points, spin-polarised) and 14 s (168 k-points) on 4 vCPUs (AMD EPYC).", "r²SCAN relaxation (10 atoms, 36 k-points, 7 steps): 12 s on 4 vCPUs (AMD EPYC).", "r²SCAN single point with band energies (10 atoms, 36 k-points, bands at 109 k-points): 6 s on 16 vCPUs (AMD EPYC).", "r²SCAN single point with band energies (10 atoms, 36 k-points, bands at 22 k-points): 9 s on 4 vCPUs (AMD EPYC).", "Together these used 5.3 vCPU-minutes."]}}